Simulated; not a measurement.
{"formula": "IrAs3", "space_group": "Im-3", "property": "lattice thermal conductivity", "of": {"temperature_K": 600}, "method": {"name": "the phonons' Boltzmann equation with three-phonon, four-phonon and isotope scattering, and wave-like tunnelling between branches, on forces from r²SCAN", "program": "The DFT code, phono3py 4.13 and FourPhonon 1.3, with our own scripts for the force constants and the isotopes' scattering", "known_error": "In our test of r²SCAN near 300 K on 44 crystals that are bonded in three dimensions, it lay typically 13% above single crystals' measured values and 50% above polycrystals', and one in ten was off by a factor of 2. Our tests used an earlier version of our scripts."}, "notes": ["The conductivity is a mean over directions, for the perfect lattice as it is at 0 K, whether or not that survives to this temperature.", "The force constants were fitted to the forces in 54 randomly displaced supercells, with Born charges found by perturbation theory with r²SCAN.", "The strongest bonds set the cubic forces' share, which says little of a loosely held atom.", "The carriers' medians are weighted by the heat that each mode carries, and that of the free path needn't be the product of the other two. These medians follow whichever modes still carry the heat, so more scattering can raise them.", "Branches are counted from the lowest at each wavevector.", "The phonons' mesh has 343 wavevectors, and a listed mode's share of the heat is that of all its equivalent wavevectors together. The modes nearest Γ also stand for the longer waves that the mesh misses, so their shares, and those of the lowest frequencies, depend on the mesh.", "Tunnelling between branches is in the conductivity, and is left out of the shares of the heat and of the medians.", "The grains' walls are taken to scatter every phonon.", "Wavevectors q are in the reciprocal axes of the conventional cell.", "The values leave out spin–orbit coupling."], "caution": "The crystal's structure or ground state is in some doubt; see the notes after the results.", "values": {"conductivity_W_per_m_K": 12, "isotopically_pure_conductivity_W_per_m_K": 12, "conductivity_in_100_nm_grains_W_per_m_K": 5.7, "frequency_below_which_heat_is_carried_in_100_nm_grains_cm-1": {"50%": 75, "90%": 162}, "percent_of_heat_by_the_lowest_three_branches_in_100_nm_grains": 66, "lattice_thermal_diffusivity_mm2_per_s": 5.6, "isochoric_heat_capacity_MJ_per_m3_K": 2.1, "heat_carriers": {"median_free_path_nm": 89, "median_speed_km_per_s": 3.0, "median_lifetime_ps": 27, "percent_of_heat_capacity_that_carries_half_the_heat": 0.93}, "frequency_below_which_heat_is_carried_cm-1": {"50%": 55, "90%": 120}, "percent_of_heat_by_frequency_cm-1": {"0 to 40": 22, "40 to 60": 30, "60 to 80": 23, "80 to 100": 10, "100 to 120": 5, "120 to 140": 3, "140 to 160": 2, "160 to 180": 2, "over 180": 3}, "percent_of_heat_by_branch": {"1": 30, "2": 25, "3": 27, "4": 3, "5": 2, "6": 2, "7 to 48": 10}, "modes_that_carry_the_most_heat": [{"branch": 3, "at": "q = (1/7, 1/7, 0)", "equivalent_wavevectors": 12, "frequency_cm-1": 43, "speed_km_per_s": 5.2, "lifetime_ps": 69, "percent_of_heat": 13.5}, {"branch": 1, "at": "q = (1/7, 1/7, 0)", "equivalent_wavevectors": 12, "frequency_cm-1": 25, "speed_km_per_s": 3.1, "lifetime_ps": 150, "percent_of_heat": 10.8}, {"branch": 2, "at": "q = (1/7, 1/7, 0)", "equivalent_wavevectors": 12, "frequency_cm-1": 27, "speed_km_per_s": 3.3, "lifetime_ps": 67, "percent_of_heat": 5.4}, {"branch": 1, "at": "q = (2/7, 1/7, 1/7)", "equivalent_wavevectors": 24, "frequency_cm-1": 44, "speed_km_per_s": 3.0, "lifetime_ps": 47, "percent_of_heat": 4.7}, {"branch": 3, "at": "q = (2/7, 1/7, 1/7)", "equivalent_wavevectors": 24, "frequency_cm-1": 72, "speed_km_per_s": 4.7, "lifetime_ps": 19, "percent_of_heat": 4.6}, {"branch": 2, "at": "q = (2/7, 1/7, 1/7)", "equivalent_wavevectors": 24, "frequency_cm-1": 45, "speed_km_per_s": 3.1, "lifetime_ps": 40, "percent_of_heat": 4.1}, {"branch": 2, "at": "q = (2/7, 0, 0)", "equivalent_wavevectors": 6, "frequency_cm-1": 35, "speed_km_per_s": 3.0, "lifetime_ps": 100, "percent_of_heat": 2.8}, {"branch": 1, "at": "q = (2/7, 0, 0)", "equivalent_wavevectors": 6, "frequency_cm-1": 35, "speed_km_per_s": 3.0, "lifetime_ps": 89, "percent_of_heat": 2.5}], "heat_capacity_weighted_anharmonic_linewidth_percent_of_frequency": 0.49, "cubic_forces_at_classical_thermal_displacements_percent_of_harmonic": 16, "four_phonon_percent_of_heat_carrying_phonons_scattering": 4, "tunnelling_percent_of_conductivity": 1}, "structure": {"cell": {"a": 8.514}, "sites": [["Ir", "8c", 0.25, 0.25, 0.25], ["As", "24g", 0, 0.1451, 0.3479]], "relaxed_in": "r²SCAN", "starting_structure": "a measured one from the Crystallography Open Database"}, "ground_state": {"method": "r²SCAN", "program": "dft", "energy_above_hull_meV_per_atom": 0, "magnetic_order": "none"}, "notes_on_the_results": {"notes": ["The isotopes' scattering is by Tamura's formula, with each atom's density of modes from our own sum over 20,833 wavevectors, in place of phono3py's widths. The Boltzmann equation's time includes two further solutions that were made as checks.", "The conductivity may not be converged, since the mesh of phonons has only 343 wavevectors.", "The conductivity would be 5% higher without four-phonon scattering, and unchanged in the relaxation-time approximation.", "Our own correction for the longest sound waves, which phono3py's mesh samples poorly, gives 16% of the conductivity.", "By the fitted force constants, the lowest optical mode at Γ is 122 cm⁻¹, with 82% of its kinetic energy on Ir and 18% on As; and the lowest mode of the waves that double the cell, at N, is 77 cm⁻¹, moving the atoms mostly across the wavevector, with 52% of its kinetic energy on As and 48% on Ir.", "A separate calculation of its harmonic spectrum, by frozen waves, found no imaginary mode at its own wavevectors.", "The remaining notes are on the crystal's structure and ground state.", "In r²SCAN, a gap as narrow as this crystal's is often half the real one, or less."]}, "run_times": {"this_property": ["Drawing of randomly displaced supercells: 2 s on 4 vCPUs (AMD EPYC).", "r²SCAN single point, 58 runs: from 31 s (48 atoms, 16 k-points) to 2.6 min (80 atoms, 16 k-points) on 16 vCPUs (AMD EPYC), summing to 73 min.", "r²SCAN DFPT permittivity and Born charges with their ground state (16 atoms, 5×5×5 k-mesh, 9×9×9 k-mesh for the density and further k-points of its own for the field's response): 80 s on 16 vCPUs (AMD EPYC).", "phono3py and FourPhonon, phonon Boltzmann transport with three-phonon scattering and randomly sampled four-phonon processes, after a fit of force constants to given forces (16 atoms, 343 three-phonon q-points): 97 s on 16 vCPUs (AMD EPYC).", "Together these used 20 vCPU-hours."]}}